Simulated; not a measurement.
{"material": "amorphous Si₀.₇Zr₀.₃O₂ on 4H-SiC", "family": "amorphous insulators on GaN and silicon carbide", "design": {"channel": "4H-SiC", "host": "Si", "guest": "Zr", "share": 0.3, "nitrogen": 0}, "what": "one periodic stack of amorphous Si₀.₇Zr₀.₃O₂ and 4H-SiC(0001), with two interfaces", "formula": "Zr10C120H24O80Si144", "method": "Quenched from the melt with the learned potential PET-MAD, and partly relaxed in r²SCAN with the channel's inner planes held. The barriers use this stack's line-up, HSE06 edges for the channel, and dielectric-dependent PBE0 edges for the vibrating glass. The channel is two mirrored halves, whose backs are capped with hydrogen and face each other across a gap.", "check_against_measurements": {"summary": "Barriers for holes were compared with 18 photoemission values from three groups, mostly of simple oxides on GaN. A change of insulator within one group's values was 0.63 eV off, against 1.03 eV for predicting no change, but among the metal oxides alone it was hardly better than predicting no change. Barriers for electrons failed the same check (1.6 eV off, no better than no change), and oxynitrides, the interface's own dipole and the other properties are unchecked.", "properties": {"barrier for holes": {"bar": "missed, with an error in a change of 0.63 eV, where 0.5 was allowed and predicting no change gives 1.03", "least_change_taken_as_resolved": "0.65 eV"}}, "failed": {"barrier for electrons": "an error in a change of 1.63 eV, against a bar of 0.50 and 1.60 for predicting no change"}}, "known_limit": "Against 12 measured cases on GaN and SiC, ten of this method's conduction edges were within about 0.8 eV, as often high as low. MgO's was about 3 eV too low, and that of an oxide of Al and Ti 1.5 eV too high. So a change in the barrier for electrons between insulators was no better than predicting none.", "caveats": ["By our own rule, a cell is partly crystallised if its cations' strongest Bragg peak is over half a perfect crystal's. Glassy ones have 0.15 to 0.4 of it, and some lie between.", "The hybrid's gaps of these glasses can miss those of real films by about 2 eV either way. Silica's is 9.9 eV against a measured 8.9 (Afanas'ev and Stesmans, 2000), and MgO's barriers on GaN are 2.3 eV for holes and 0.1 for electrons, against a measured 1.2 and 2.8 (Supardan and colleagues, 2019)."], "against_photoemission": "This very pair wasn't compared. In the check's SiO₂ on 4H-SiC, the insulator's conduction edge over the channel's valence edge is 0.13 eV above one group's measured value, and the barrier for holes is 0.88 eV above one group's measured value. This design may miss by another amount.", "quench_ps": 13.8, "partly_crystallised": false, "strongest_bragg_peak_of_the_cations": 0.232, "barriers_ev": {"electrons": 2.091, "holes": 2.965}, "r2scan_gap_at_one_k_point_ev": 2.949, "largest_force_left_ev_angstrom": 0.074, "structure_from_learned_potential": {"lattice_angstrom": [[9.228, 5.328, 0.0], [-9.228, 5.328, 0.0], [0.0, 0.0, 45.8]], "sites_fractional": [["Si", 0.0059, 0.5015, 0.597], ["Si", 0.1741, 0.8304, 0.5959], ["Si", 0.0026, 0.0052, 0.5976], ["Si", 0.1681, 0.3336, 0.5977], ["Si", 0.3408, 0.6669, 0.5953], ["Si", 0.3277, 0.1634, 0.597], ["Si", 0.5009, 0.498, 0.5986], ["Si", 0.6751, 0.843, 0.6006], ["Si", 0.4984, 0.0037, 0.6001], ["Si", 0.666, 0.3351, 0.6021], ["Si", 0.8444, 0.6736, 0.6021], ["Si", 0.8353, 0.1694, 0.597], ["C", 0.171, 0.6652, 0.5821], ["C", 0.3344, 0.0003, 0.5836], ["C", 0.1661, 0.1683, 0.5831], ["C", 0.3368, 0.4989, 0.5836], ["C", 0.5066, 0.8391, 0.5858], ["C", 0.5011, 0.3316, 0.5853], ["C", 0.6724, 0.6706, 0.5881], ["C", 0.8355, 0.0022, 0.5834], ["C", 0.6668, 0.1702, 0.5862], ["C", 0.835, 0.502, 0.5872], ["C", 0.006, 0.8365, 0.5858], ["C", 0.0021, 0.3347, 0.5841], ["Si", 0.1671, 0.6662, 0.5421], ["Si", 0.3337, 0.0001, 0.5429], ["Si", 0.1662, 0.1669, 0.5427], ["Si", 0.3338, 0.4993, 0.5429], ["Si", 0.5021, 0.8352, 0.5439], ["Si", 0.5007, 0.3329, 0.5439], ["Si", 0.6682, 0.6679, 0.5448], ["Si", 0.8332, 0.0, 0.543], ["Si", 0.6661, 0.1676, 0.5442], ["Si", 0.8327, 0.5002, 0.5445], ["Si", 0.0005, 0.8336, 0.5438], ["Si", 0.0004, 0.3335, 0.543], ["C", 0.1667, 0.5, 0.5297], ["C", 0.3333, 0.8333, 0.5297], ["C", 0.1667, 1.0, 0.5297], ["C", 0.3333, 0.3333, 0.5297], ["C", 0.5, 0.6667, 0.5297], ["C", 0.5, 0.1667, 0.5297], ["C", 0.6667, 0.5, 0.5297], ["C", 0.8333, 0.8333, 0.5297], ["C", 0.6667, 1.0, 0.5297], ["C", 0.8333, 0.3333, 0.5297], ["C", 0.0, 0.6667, 0.5297], ["C", 0.0, 0.1667, 0.5297], ["Si", 0.1667, 0.5, 0.4884], ["Si", 0.3333, 0.8333, 0.4884], ["Si", 0.1667, 1.0, 0.4884], ["Si", 0.3333, 0.3333, 0.4884], ["Si", 0.5, 0.6667, 0.4884], ["Si", 0.5, 0.1667, 0.4884], ["Si", 0.6667, 0.5, 0.4884], ["Si", 0.8333, 0.8333, 0.4884], ["Si", 0.6667, 1.0, 0.4884], ["Si", 0.8333, 0.3333, 0.4884], ["Si", 0.0, 0.6667, 0.4884], ["Si", 0.0, 0.1667, 0.4884], ["C", 0.1667, 0.6667, 0.4746], ["C", 0.3333, 0.0, 0.4746], ["C", 0.1667, 0.1667, 0.4746], ["C", 0.3333, 0.5, 0.4746], ["C", 0.5, 0.8333, 0.4746], ["C", 0.5, 0.3333, 0.4746], ["C", 0.6667, 0.6667, 0.4746], ["C", 0.8333, 0.0, 0.4746], ["C", 0.6667, 0.1667, 0.4746], ["C", 0.8333, 0.5, 0.4746], ["C", 0.0, 0.8333, 0.4746], ["C", 0.0, 0.3333, 0.4746], ["Si", 0.1667, 0.6667, 0.4334], ["Si", 0.3333, 0.0, 0.4334], ["Si", 0.1667, 0.1667, 0.4334], ["Si", 0.3333, 0.5, 0.4334], ["Si", 0.5, 0.8333, 0.4334], ["Si", 0.5, 0.3333, 0.4334], ["Si", 0.6667, 0.6667, 0.4334], ["Si", 0.8333, 0.0, 0.4334], ["Si", 0.6667, 0.1667, 0.4334], ["Si", 0.8333, 0.5, 0.4334], ["Si", 0.0, 0.8333, 0.4334], ["Si", 0.0, 0.3333, 0.4334], ["C", 1.0, 0.5, 0.4198], ["C", 0.1667, 0.8333, 0.4198], ["C", 0.0, 0.0, 0.4198], ["C", 0.1667, 0.3333, 0.4198], ["C", 0.3333, 0.6667, 0.4198], ["C", 0.3333, 0.1667, 0.4198], ["C", 0.5, 0.5, 0.4198], ["C", 0.6667, 0.8333, 0.4198], ["C", 0.5, 1.0, 0.4198], ["C", 0.6667, 0.3333, 0.4198], ["C", 0.8333, 0.6667, 0.4198], ["C", 0.8333, 0.1667, 0.4198], ["Si", 1.0, 0.5, 0.3784], ["Si", 0.1667, 0.8333, 0.3784], ["Si", 0.0, 0.0, 0.3784], ["Si", 0.1667, 0.3333, 0.3784], ["Si", 0.3333, 0.6667, 0.3784], ["Si", 0.3333, 0.1667, 0.3784], ["Si", 0.5, 0.5, 0.3784], ["Si", 0.6667, 0.8333, 0.3784], ["Si", 0.5, 1.0, 0.3784], ["Si", 0.6667, 0.3333, 0.3784], ["Si", 0.8333, 0.6667, 0.3784], ["Si", 0.8333, 0.1667, 0.3784], ["C", 0.1667, 0.6667, 0.3647], ["C", 0.3333, 0.0, 0.3647], ["C", 0.1667, 0.1667, 0.3647], ["C", 0.3333, 0.5, 0.3647], ["C", 0.5, 0.8333, 0.3647], ["C", 0.5, 0.3333, 0.3647], ["C", 0.6667, 0.6667, 0.3647], ["C", 0.8333, 0.0, 0.3647], ["C", 0.6667, 0.1667, 0.3647], ["C", 0.8333, 0.5, 0.3647], ["C", 0.0, 0.8333, 0.3647], ["C", 0.0, 0.3333, 0.3647], ["H", 0.1667, 0.6667, 0.3413], ["H", 0.3333, 0.0, 0.3413], ["H", 0.1667, 0.1667, 0.3413], ["H", 0.3333, 0.5, 0.3413], ["H", 0.5, 0.8333, 0.3413], ["H", 0.5, 0.3333, 0.3413], ["H", 0.6667, 0.6667, 0.3413], ["H", 0.8333, 0.0, 0.3413], ["H", 0.6667, 0.1667, 0.3413], ["H", 0.8333, 0.5, 0.3413], ["H", 0.0, 0.8333, 0.3413], ["H", 0.0, 0.3333, 0.3413], ["Si", 0.9982, 0.5034, 0.0019], ["Si", 0.1648, 0.8377, 0.9994], ["Si", 0.9968, 0.9998, 0.9987], ["Si", 0.1615, 0.337, 0.9985], ["Si", 0.3282, 0.6662, 0.9998], ["Si", 0.3332, 0.1671, 0.9998], ["Si", 0.4977, 0.5009, 0.0015], ["Si", 0.6619, 0.8328, 0.0011], ["Si", 0.4928, 0.9946, 0.0024], ["Si", 0.6633, 0.3331, 0.0007], ["Si", 0.8289, 0.6702, 0.001], ["Si", 0.8237, 0.1691, 0.9982], ["C", 0.1656, 0.6711, 0.0142], ["C", 0.3289, 0.0007, 0.0148], ["C", 0.1646, 0.1696, 0.0116], ["C", 0.3295, 0.4998, 0.0134], ["C", 0.4955, 0.8293, 0.0144], ["C", 0.4976, 0.3344, 0.0138], ["C", 0.6639, 0.6676, 0.0153], ["C", 0.8301, 0.0033, 0.012], ["C", 0.6607, 0.1654, 0.0144], ["C", 0.8303, 0.5028, 0.0135], ["C", 0.997, 0.834, 0.0136], ["C", 0.9941, 0.3322, 0.0135], ["Si", 0.167, 0.6681, 0.0551], ["Si", 0.3322, 0.0, 0.0553], ["Si", 0.1662, 0.1674, 0.0541], ["Si", 0.3324, 0.4999, 0.0549], ["Si", 0.4989, 0.8319, 0.0554], ["Si", 0.4994, 0.3331, 0.0551], ["Si", 0.6664, 0.6669, 0.0557], ["Si", 0.8331, 0.0012, 0.0543], ["Si", 0.6661, 0.1665, 0.0552], ["Si", 0.8329, 0.5007, 0.0551], ["Si", 0.9997, 0.8334, 0.0549], ["Si", 0.9988, 0.3324, 0.0548], ["C", 0.1667, 0.5, 0.0686], ["C", 0.3333, 0.8333, 0.0686], ["C", 0.1667, 1.0, 0.0686], ["C", 0.3333, 0.3333, 0.0686], ["C", 0.5, 0.6667, 0.0686], ["C", 0.5, 0.1667, 0.0686], ["C", 0.6667, 0.5, 0.0686], ["C", 0.8333, 0.8333, 0.0686], ["C", 0.6667, 1.0, 0.0686], ["C", 0.8333, 0.3333, 0.0686], ["C", 0.0, 0.6667, 0.0686], ["C", 0.0, 0.1667, 0.0686], ["Si", 0.1667, 0.5, 0.1099], ["Si", 0.3333, 0.8333, 0.1099], ["Si", 0.1667, 1.0, 0.1099], ["Si", 0.3333, 0.3333, 0.1099], ["Si", 0.5, 0.6667, 0.1099], ["Si", 0.5, 0.1667, 0.1099], ["Si", 0.6667, 0.5, 0.1099], ["Si", 0.8333, 0.8333, 0.1099], ["Si", 0.6667, 1.0, 0.1099], ["Si", 0.8333, 0.3333, 0.1099], ["Si", 0.0, 0.6667, 0.1099], ["Si", 0.0, 0.1667, 0.1099], ["C", 0.1667, 0.6667, 0.1237], ["C", 0.3333, 0.0, 0.1237], ["C", 0.1667, 0.1667, 0.1237], ["C", 0.3333, 0.5, 0.1237], ["C", 0.5, 0.8333, 0.1237], ["C", 0.5, 0.3333, 0.1237], ["C", 0.6667, 0.6667, 0.1237], ["C", 0.8333, 0.0, 0.1237], ["C", 0.6667, 0.1667, 0.1237], ["C", 0.8333, 0.5, 0.1237], ["C", 0.0, 0.8333, 0.1237], ["C", 0.0, 0.3333, 0.1237], ["Si", 0.1667, 0.6667, 0.1649], ["Si", 0.3333, 0.0, 0.1649], ["Si", 0.1667, 0.1667, 0.1649], ["Si", 0.3333, 0.5, 0.1649], ["Si", 0.5, 0.8333, 0.1649], ["Si", 0.5, 0.3333, 0.1649], ["Si", 0.6667, 0.6667, 0.1649], ["Si", 0.8333, 0.0, 0.1649], ["Si", 0.6667, 0.1667, 0.1649], ["Si", 0.8333, 0.5, 0.1649], ["Si", 0.0, 0.8333, 0.1649], ["Si", 0.0, 0.3333, 0.1649], ["C", 1.0, 0.5, 0.1786], ["C", 0.1667, 0.8333, 0.1786], ["C", 0.0, 0.0, 0.1786], ["C", 0.1667, 0.3333, 0.1786], ["C", 0.3333, 0.6667, 0.1786], ["C", 0.3333, 0.1667, 0.1786], ["C", 0.5, 0.5, 0.1786], ["C", 0.6667, 0.8333, 0.1786], ["C", 0.5, 1.0, 0.1786], ["C", 0.6667, 0.3333, 0.1786], ["C", 0.8333, 0.6667, 0.1786], ["C", 0.8333, 0.1667, 0.1786], ["Si", 1.0, 0.5, 0.2199], ["Si", 0.1667, 0.8333, 0.2199], ["Si", 0.0, 0.0, 0.2199], ["Si", 0.1667, 0.3333, 0.2199], ["Si", 0.3333, 0.6667, 0.2199], ["Si", 0.3333, 0.1667, 0.2199], ["Si", 0.5, 0.5, 0.2199], ["Si", 0.6667, 0.8333, 0.2199], ["Si", 0.5, 1.0, 0.2199], ["Si", 0.6667, 0.3333, 0.2199], ["Si", 0.8333, 0.6667, 0.2199], ["Si", 0.8333, 0.1667, 0.2199], ["C", 0.1667, 0.6667, 0.2337], ["C", 0.3333, 0.0, 0.2337], ["C", 0.1667, 0.1667, 0.2337], ["C", 0.3333, 0.5, 0.2337], ["C", 0.5, 0.8333, 0.2337], ["C", 0.5, 0.3333, 0.2337], ["C", 0.6667, 0.6667, 0.2337], ["C", 0.8333, 0.0, 0.2337], ["C", 0.6667, 0.1667, 0.2337], ["C", 0.8333, 0.5, 0.2337], ["C", 0.0, 0.8333, 0.2337], ["C", 0.0, 0.3333, 0.2337], ["H", 0.1667, 0.6667, 0.257], ["H", 0.3333, 0.0, 0.257], ["H", 0.1667, 0.1667, 0.257], ["H", 0.3333, 0.5, 0.257], ["H", 0.5, 0.8333, 0.257], ["H", 0.5, 0.3333, 0.257], ["H", 0.6667, 0.6667, 0.257], ["H", 0.8333, 0.0, 0.257], ["H", 0.6667, 0.1667, 0.257], ["H", 0.8333, 0.5, 0.257], ["H", 0.0, 0.8333, 0.257], ["H", 0.0, 0.3333, 0.257], ["O", 0.1974, 0.6499, 0.6788], ["O", 0.9304, 0.0752, 0.798], ["Si", 0.2421, 0.3154, 0.7399], ["O", 0.3269, 0.0689, 0.8584], ["Zr", 0.4428, 0.5273, 0.8363], ["O", 0.8983, 0.0825, 0.6809], ["O", 0.3368, 0.8615, 0.8836], ["Si", 0.2671, 0.1778, 0.8494], ["O", 0.6535, 0.4791, 0.6887], ["O", 0.8346, 0.7812, 0.8002], ["Zr", 0.3794, 0.0304, 0.9394], ["O", 0.4335, 0.2373, 0.6762], ["O", 0.6869, 0.6598, 0.8622], ["O", 0.0037, 0.3709, 0.6911], ["Zr", 0.5535, 0.1393, 0.784], ["O", 0.1501, 0.2414, 0.7089], ["O", 0.9054, 0.18, 0.7343], ["O", 0.1966, 0.8057, 0.6316], ["O", 0.9638, 0.6615, 0.9163], ["Si", 0.2073, 0.571, 0.7493], ["Si", 0.9072, 0.9331, 0.7811], ["O", 0.9039, 0.3453, 0.8225], ["O", 0.1183, 0.5229, 0.9166], ["O", 0.5791, 0.1439, 0.9232], ["Si", 0.9661, 0.0569, 0.8763], ["O", 0.6544, 0.883, 0.8846], ["Si", 0.7609, 0.0401, 0.7472], ["O", 0.6496, 0.6676, 0.9179], ["O", 0.6642, 0.2276, 0.6905], ["Si", 0.192, 0.6547, 0.6442], ["O", 0.1684, 0.8547, 0.9635], ["O", 0.334, 0.66, 0.6311], ["O", 0.1226, 0.6191, 0.8318], ["O", 0.7064, 0.0809, 0.7773], ["Si", 0.5623, 0.0913, 0.7126], ["O", 0.1072, 0.8807, 0.6738], ["Si", 0.152, 0.5098, 0.9505], ["O", 0.1422, 0.1511, 0.8726], ["O", 0.8423, 0.1637, 0.6325], ["Zr", 0.8834, 0.7614, 0.8431], ["O", 0.2961, 0.1458, 0.6319], ["O", 0.9345, 0.9474, 0.9037], ["O", 0.651, 0.8083, 0.9654], ["Si", 0.7155, 0.6225, 0.7097], ["O", 0.9336, 0.4972, 0.8716], ["Si", 0.2488, 0.618, 0.8131], ["O", 0.4748, 0.0107, 0.6349], ["Zr", 0.8367, 0.1372, 0.828], ["O", 0.6393, 0.3416, 0.7928], ["Zr", 0.4966, 0.8741, 0.8592], ["O", 0.064, 0.9499, 0.7737], ["Si", 0.0486, 0.5391, 0.6965], ["O", 0.358, 0.6565, 0.7315], ["O", 0.0137, 0.5094, 0.9666], ["O", 0.846, 0.7586, 0.6928], ["Zr", 0.3172, 0.005, 0.662], ["O", 0.1994, 0.1385, 0.817], ["O", 0.252, 0.4702, 0.8189], ["Si", 0.2178, 0.0814, 0.7853], ["O", 0.5187, 0.5185, 0.9657], ["O", 0.8003, 0.1791, 0.9625], ["Si", 0.4317, 0.5792, 0.7136], ["O", 0.706, 0.8813, 0.6364], ["O", 0.9046, 0.1655, 0.8702], ["O", 0.4095, 0.7407, 0.8248], ["O", 0.8018, 0.9135, 0.7537], ["O", 0.1693, 0.404, 0.7542], ["Si", 0.6513, 0.6666, 0.9527], ["Si", 0.964, 0.516, 0.9064], ["O", 0.3388, 0.0352, 0.7891], ["O", 0.8761, 0.6937, 0.6375], ["O", 0.078, 0.5727, 0.7311], ["O", 0.9861, 0.0137, 0.6332], ["O", 0.3529, 0.514, 0.6831], ["O", 0.35, 0.1625, 0.9643], ["O", 0.2036, 0.9654, 0.9104], ["Si", 0.228, 0.9231, 0.877], ["O", 0.6173, 0.047, 0.8338], ["Si", 0.615, 0.716, 0.8871], ["O", 0.4061, 0.4342, 0.7315], ["Si", 0.6126, 0.3271, 0.673], ["O", 0.8364, 0.3677, 0.9199], ["O", 0.4109, 0.9845, 0.697], ["Si", 0.7229, 0.2508, 0.9419], ["O", 0.3023, 0.6463, 0.9638], ["O", 0.5583, 0.559, 0.801], ["O", 0.6625, 0.3425, 0.6383], ["O", 0.0399, 0.5211, 0.6323], ["Si", 0.9533, 0.5004, 0.8368], ["Si", 0.9847, 0.2187, 0.703], ["O", 0.8629, 0.5737, 0.822], ["O", 0.2258, 0.6505, 0.7799], ["Si", 0.8542, 0.031, 0.6474], ["Zr", 0.3275, 0.349, 0.66], ["O", 0.1727, 0.329, 0.6331], ["O", 0.7506, 0.5882, 0.7423], ["O", 0.0745, 0.8251, 0.8616], ["O", 0.6397, 0.9982, 0.722], ["O", 0.939, 0.5866, 0.6834], ["O", 0.8089, 0.6819, 0.9641], ["O", 0.2578, 0.2081, 0.7616], ["O", 0.6017, 0.6813, 0.7116], ["O", 0.5398, 0.1599, 0.7422], ["Zr", 0.7194, 0.5487, 0.7847], ["Zr", 0.0036, 0.8531, 0.9327], ["O", 0.4844, 0.4764, 0.6338], ["O", 0.6706, 0.3321, 0.9654], ["O", 0.4009, 0.3397, 0.8513], ["O", 0.1568, 0.3661, 0.9628], ["O", 0.9955, 0.9839, 0.9637], ["Si", 0.9502, 0.7374, 0.6705], ["O", 0.8937, 0.9516, 0.8476], ["O", 0.4745, 0.968, 0.9677], ["O", 0.4488, 0.6398, 0.8749]]}, "structure_after_r2scan": {"lattice_angstrom": [[9.228, 5.328, 0.0], [-9.228, 5.328, 0.0], [0.0, 0.0, 45.8]], "sites_fractional": [["Si", 0.0052, 0.5, 0.5968], ["Si", 0.1731, 0.8287, 0.5957], ["Si", 0.0019, 0.0036, 0.5973], ["Si", 0.168, 0.3325, 0.5974], ["Si", 0.3405, 0.6657, 0.5953], ["Si", 0.3273, 0.1623, 0.5967], ["Si", 0.5009, 0.4972, 0.5984], ["Si", 0.674, 0.841, 0.6002], ["Si", 0.498, 0.0024, 0.5997], ["Si", 0.6661, 0.3336, 0.6015], ["Si", 0.8433, 0.6716, 0.6017], ["Si", 0.835, 0.168, 0.5969], ["C", 0.1706, 0.6641, 0.5821], ["C", 0.3336, 0.9991, 0.5835], ["C", 0.1657, 0.1672, 0.583], ["C", 0.3368, 0.4984, 0.5835], ["C", 0.5058, 0.8376, 0.5856], ["C", 0.5009, 0.3306, 0.5852], ["C", 0.672, 0.6693, 0.5879], ["C", 0.835, 0.001, 0.5832], ["C", 0.667, 0.1689, 0.586], ["C", 0.8348, 0.5008, 0.587], ["C", 0.0055, 0.8352, 0.5857], ["C", 0.0016, 0.3335, 0.584], ["Si", 0.1671, 0.666, 0.5421], ["Si", 0.3334, 0.9998, 0.5429], ["Si", 0.1661, 0.1667, 0.5427], ["Si", 0.3338, 0.4991, 0.5429], ["Si", 0.5019, 0.8349, 0.5438], ["Si", 0.5004, 0.3326, 0.5438], ["Si", 0.668, 0.6675, 0.5447], ["Si", 0.8332, 0.9998, 0.5429], ["Si", 0.6661, 0.1672, 0.5441], ["Si", 0.8328, 0.4999, 0.5444], ["Si", 0.0007, 0.8336, 0.5437], ["Si", 0.0004, 0.3332, 0.5431], ["C", 0.1667, 0.5, 0.5297], ["C", 0.3333, 0.8333, 0.5297], ["C", 0.1667, 1.0, 0.5297], ["C", 0.3333, 0.3333, 0.5297], ["C", 0.5, 0.6667, 0.5297], ["C", 0.5, 0.1667, 0.5297], ["C", 0.6667, 0.5, 0.5297], ["C", 0.8333, 0.8333, 0.5297], ["C", 0.6667, 1.0, 0.5297], ["C", 0.8333, 0.3333, 0.5297], ["C", 0.0, 0.6667, 0.5297], ["C", 0.0, 0.1667, 0.5297], ["Si", 0.1667, 0.5, 0.4884], ["Si", 0.3333, 0.8333, 0.4884], ["Si", 0.1667, 1.0, 0.4884], ["Si", 0.3333, 0.3333, 0.4884], ["Si", 0.5, 0.6667, 0.4884], ["Si", 0.5, 0.1667, 0.4884], ["Si", 0.6667, 0.5, 0.4884], ["Si", 0.8333, 0.8333, 0.4884], ["Si", 0.6667, 1.0, 0.4884], ["Si", 0.8333, 0.3333, 0.4884], ["Si", 0.0, 0.6667, 0.4884], ["Si", 0.0, 0.1667, 0.4884], ["C", 0.1667, 0.6667, 0.4746], ["C", 0.3333, 0.0, 0.4746], ["C", 0.1667, 0.1667, 0.4746], ["C", 0.3333, 0.5, 0.4746], ["C", 0.5, 0.8333, 0.4746], ["C", 0.5, 0.3333, 0.4746], ["C", 0.6667, 0.6667, 0.4746], ["C", 0.8333, 0.0, 0.4746], ["C", 0.6667, 0.1667, 0.4746], ["C", 0.8333, 0.5, 0.4746], ["C", 0.0, 0.8333, 0.4746], ["C", 0.0, 0.3333, 0.4746], ["Si", 0.1667, 0.6667, 0.4334], ["Si", 0.3333, 0.0, 0.4334], ["Si", 0.1667, 0.1667, 0.4334], ["Si", 0.3333, 0.5, 0.4334], ["Si", 0.5, 0.8333, 0.4334], ["Si", 0.5, 0.3333, 0.4334], ["Si", 0.6667, 0.6667, 0.4334], ["Si", 0.8333, 0.0, 0.4334], ["Si", 0.6667, 0.1667, 0.4334], ["Si", 0.8333, 0.5, 0.4334], ["Si", 0.0, 0.8333, 0.4334], ["Si", 0.0, 0.3333, 0.4334], ["C", 1.0, 0.5, 0.4198], ["C", 0.1667, 0.8333, 0.4198], ["C", 0.0, 0.0, 0.4198], ["C", 0.1667, 0.3333, 0.4198], ["C", 0.3333, 0.6667, 0.4198], ["C", 0.3333, 0.1667, 0.4198], ["C", 0.5, 0.5, 0.4198], ["C", 0.6667, 0.8333, 0.4198], ["C", 0.5, 1.0, 0.4198], ["C", 0.6667, 0.3333, 0.4198], ["C", 0.8333, 0.6667, 0.4198], ["C", 0.8333, 0.1667, 0.4198], ["Si", 1.0, 0.5, 0.3784], ["Si", 0.1667, 0.8333, 0.3784], ["Si", 0.0, 0.0, 0.3784], ["Si", 0.1667, 0.3333, 0.3784], ["Si", 0.3333, 0.6667, 0.3784], ["Si", 0.3333, 0.1667, 0.3784], ["Si", 0.5, 0.5, 0.3784], ["Si", 0.6667, 0.8333, 0.3784], ["Si", 0.5, 1.0, 0.3784], ["Si", 0.6667, 0.3333, 0.3784], ["Si", 0.8333, 0.6667, 0.3784], ["Si", 0.8333, 0.1667, 0.3784], ["C", 0.1667, 0.6667, 0.3647], ["C", 0.3333, 0.0, 0.3647], ["C", 0.1667, 0.1667, 0.3647], ["C", 0.3333, 0.5, 0.3647], ["C", 0.5, 0.8333, 0.3647], ["C", 0.5, 0.3333, 0.3647], ["C", 0.6667, 0.6667, 0.3647], ["C", 0.8333, 0.0, 0.3647], ["C", 0.6667, 0.1667, 0.3647], ["C", 0.8333, 0.5, 0.3647], ["C", 0.0, 0.8333, 0.3647], ["C", 0.0, 0.3333, 0.3647], ["H", 0.1667, 0.6667, 0.3413], ["H", 0.3333, 0.0, 0.3413], ["H", 0.1667, 0.1667, 0.3413], ["H", 0.3333, 0.5, 0.3413], ["H", 0.5, 0.8333, 0.3413], ["H", 0.5, 0.3333, 0.3413], ["H", 0.6667, 0.6667, 0.3413], ["H", 0.8333, 0.0, 0.3413], ["H", 0.6667, 0.1667, 0.3413], ["H", 0.8333, 0.5, 0.3413], ["H", 0.0, 0.8333, 0.3413], ["H", 0.0, 0.3333, 0.3413], ["Si", 0.9991, 0.502, 0.0018], ["Si", 0.1663, 0.8365, 0.9999], ["Si", 0.9975, 0.9983, 0.9985], ["Si", 0.1623, 0.3356, 0.9987], ["Si", 0.3288, 0.6648, 0.9998], ["Si", 0.3337, 0.167, 0.9999], ["Si", 0.4983, 0.4996, 0.0015], ["Si", 0.6626, 0.8315, 0.0007], ["Si", 0.4944, 0.9945, 0.0024], ["Si", 0.6642, 0.3317, 0.0007], ["Si", 0.8299, 0.6685, 0.0013], ["Si", 0.8248, 0.1676, 0.9984], ["C", 0.1661, 0.6697, 0.0142], ["C", 0.3304, 0.0006, 0.0148], ["C", 0.1647, 0.1683, 0.0116], ["C", 0.3306, 0.4988, 0.0134], ["C", 0.4964, 0.8287, 0.0142], ["C", 0.4987, 0.3336, 0.0138], ["C", 0.6646, 0.6668, 0.0152], ["C", 0.8307, 0.0017, 0.0118], ["C", 0.6618, 0.1647, 0.0145], ["C", 0.8311, 0.5013, 0.0134], ["C", 0.9979, 0.8329, 0.0137], ["C", 0.9948, 0.3311, 0.0135], ["Si", 0.1671, 0.6678, 0.0551], ["Si", 0.3325, 0.0001, 0.0553], ["Si", 0.1662, 0.1671, 0.0541], ["Si", 0.3326, 0.4996, 0.0548], ["Si", 0.499, 0.8316, 0.0552], ["Si", 0.4996, 0.3329, 0.055], ["Si", 0.6664, 0.6668, 0.0557], ["Si", 0.833, 0.0007, 0.0541], ["Si", 0.666, 0.1663, 0.0552], ["Si", 0.833, 0.5004, 0.055], ["Si", 0.9998, 0.8331, 0.0549], ["Si", 0.9989, 0.3321, 0.0547], ["C", 0.1667, 0.5, 0.0686], ["C", 0.3333, 0.8333, 0.0686], ["C", 0.1667, 1.0, 0.0686], ["C", 0.3333, 0.3333, 0.0686], ["C", 0.5, 0.6667, 0.0686], ["C", 0.5, 0.1667, 0.0686], ["C", 0.6667, 0.5, 0.0686], ["C", 0.8333, 0.8333, 0.0686], ["C", 0.6667, 1.0, 0.0686], ["C", 0.8333, 0.3333, 0.0686], ["C", 0.0, 0.6667, 0.0686], ["C", 0.0, 0.1667, 0.0686], ["Si", 0.1667, 0.5, 0.1099], ["Si", 0.3333, 0.8333, 0.1099], ["Si", 0.1667, 1.0, 0.1099], ["Si", 0.3333, 0.3333, 0.1099], ["Si", 0.5, 0.6667, 0.1099], ["Si", 0.5, 0.1667, 0.1099], ["Si", 0.6667, 0.5, 0.1099], ["Si", 0.8333, 0.8333, 0.1099], ["Si", 0.6667, 1.0, 0.1099], ["Si", 0.8333, 0.3333, 0.1099], ["Si", 0.0, 0.6667, 0.1099], ["Si", 0.0, 0.1667, 0.1099], ["C", 0.1667, 0.6667, 0.1237], ["C", 0.3333, 0.0, 0.1237], ["C", 0.1667, 0.1667, 0.1237], ["C", 0.3333, 0.5, 0.1237], ["C", 0.5, 0.8333, 0.1237], ["C", 0.5, 0.3333, 0.1237], ["C", 0.6667, 0.6667, 0.1237], ["C", 0.8333, 0.0, 0.1237], ["C", 0.6667, 0.1667, 0.1237], ["C", 0.8333, 0.5, 0.1237], ["C", 0.0, 0.8333, 0.1237], ["C", 0.0, 0.3333, 0.1237], ["Si", 0.1667, 0.6667, 0.1649], ["Si", 0.3333, 0.0, 0.1649], ["Si", 0.1667, 0.1667, 0.1649], ["Si", 0.3333, 0.5, 0.1649], ["Si", 0.5, 0.8333, 0.1649], ["Si", 0.5, 0.3333, 0.1649], ["Si", 0.6667, 0.6667, 0.1649], ["Si", 0.8333, 0.0, 0.1649], ["Si", 0.6667, 0.1667, 0.1649], ["Si", 0.8333, 0.5, 0.1649], ["Si", 0.0, 0.8333, 0.1649], ["Si", 0.0, 0.3333, 0.1649], ["C", 1.0, 0.5, 0.1786], ["C", 0.1667, 0.8333, 0.1786], ["C", 0.0, 0.0, 0.1786], ["C", 0.1667, 0.3333, 0.1786], ["C", 0.3333, 0.6667, 0.1786], ["C", 0.3333, 0.1667, 0.1786], ["C", 0.5, 0.5, 0.1786], ["C", 0.6667, 0.8333, 0.1786], ["C", 0.5, 1.0, 0.1786], ["C", 0.6667, 0.3333, 0.1786], ["C", 0.8333, 0.6667, 0.1786], ["C", 0.8333, 0.1667, 0.1786], ["Si", 1.0, 0.5, 0.2199], ["Si", 0.1667, 0.8333, 0.2199], ["Si", 0.0, 0.0, 0.2199], ["Si", 0.1667, 0.3333, 0.2199], ["Si", 0.3333, 0.6667, 0.2199], ["Si", 0.3333, 0.1667, 0.2199], ["Si", 0.5, 0.5, 0.2199], ["Si", 0.6667, 0.8333, 0.2199], ["Si", 0.5, 1.0, 0.2199], ["Si", 0.6667, 0.3333, 0.2199], ["Si", 0.8333, 0.6667, 0.2199], ["Si", 0.8333, 0.1667, 0.2199], ["C", 0.1667, 0.6667, 0.2337], ["C", 0.3333, 0.0, 0.2337], ["C", 0.1667, 0.1667, 0.2337], ["C", 0.3333, 0.5, 0.2337], ["C", 0.5, 0.8333, 0.2337], ["C", 0.5, 0.3333, 0.2337], ["C", 0.6667, 0.6667, 0.2337], ["C", 0.8333, 0.0, 0.2337], ["C", 0.6667, 0.1667, 0.2337], ["C", 0.8333, 0.5, 0.2337], ["C", 0.0, 0.8333, 0.2337], ["C", 0.0, 0.3333, 0.2337], ["H", 0.1667, 0.6667, 0.257], ["H", 0.3333, 0.0, 0.257], ["H", 0.1667, 0.1667, 0.257], ["H", 0.3333, 0.5, 0.257], ["H", 0.5, 0.8333, 0.257], ["H", 0.5, 0.3333, 0.257], ["H", 0.6667, 0.6667, 0.257], ["H", 0.8333, 0.0, 0.257], ["H", 0.6667, 0.1667, 0.257], ["H", 0.8333, 0.5, 0.257], ["H", 0.0, 0.8333, 0.257], ["H", 0.0, 0.3333, 0.257], ["O", 0.1971, 0.6442, 0.6788], ["O", 0.9215, 0.0646, 0.7975], ["Si", 0.2323, 0.3018, 0.7404], ["O", 0.341, 0.0656, 0.8597], ["Zr", 0.4481, 0.5155, 0.8337], ["O", 0.8942, 0.0758, 0.6806], ["O", 0.3416, 0.8434, 0.8805], ["Si", 0.2788, 0.172, 0.8506], ["O", 0.6542, 0.4684, 0.689], ["O", 0.8252, 0.7723, 0.8004], ["Zr", 0.385, 0.0354, 0.94], ["O", 0.4339, 0.2307, 0.6759], ["O", 0.7097, 0.6563, 0.8625], ["O", 0.0027, 0.365, 0.6908], ["Zr", 0.5555, 0.1298, 0.7805], ["O", 0.1412, 0.2286, 0.7096], ["O", 0.8946, 0.1715, 0.7336], ["O", 0.1958, 0.8026, 0.6316], ["O", 0.9664, 0.6547, 0.9167], ["Si", 0.2009, 0.5593, 0.7494], ["Si", 0.9032, 0.9235, 0.7811], ["O", 0.906, 0.3343, 0.8244], ["O", 0.1211, 0.517, 0.9164], ["O", 0.582, 0.1424, 0.9229], ["Si", 0.9822, 0.0528, 0.8782], ["O", 0.6652, 0.8719, 0.8842], ["Si", 0.7541, 0.0217, 0.7448], ["O", 0.6529, 0.6554, 0.918], ["O", 0.6639, 0.2146, 0.6881], ["Si", 0.1914, 0.6512, 0.6442], ["O", 0.1725, 0.8532, 0.964], ["O", 0.3335, 0.6583, 0.631], ["O", 0.1328, 0.6, 0.834], ["O", 0.6845, 0.0472, 0.774], ["Si", 0.5614, 0.0765, 0.7097], ["O", 0.1036, 0.8772, 0.6735], ["Si", 0.1542, 0.5066, 0.9506], ["O", 0.1578, 0.1486, 0.8746], ["O", 0.8416, 0.1605, 0.6324], ["Zr", 0.8983, 0.7619, 0.8419], ["O", 0.2953, 0.1444, 0.6318], ["O", 0.9453, 0.9358, 0.9039], ["O", 0.6521, 0.8041, 0.9649], ["Si", 0.7169, 0.6127, 0.7098], ["O", 0.9331, 0.4937, 0.872], ["Si", 0.2505, 0.5999, 0.8125], ["O", 0.474, 0.0093, 0.6344], ["Zr", 0.8491, 0.1284, 0.8316], ["O", 0.6624, 0.3338, 0.7897], ["Zr", 0.5042, 0.8538, 0.8583], ["O", 0.0611, 0.9356, 0.7769], ["Si", 0.0474, 0.5335, 0.696], ["O", 0.3555, 0.6437, 0.7328], ["O", 0.0162, 0.5074, 0.9664], ["O", 0.8404, 0.7502, 0.6921], ["Zr", 0.3142, 0.9996, 0.661], ["O", 0.2047, 0.1301, 0.8187], ["O", 0.2569, 0.4519, 0.8159], ["Si", 0.2161, 0.0718, 0.7866], ["O", 0.5201, 0.5156, 0.9657], ["O", 0.8015, 0.1757, 0.9628], ["Si", 0.4288, 0.5654, 0.715], ["O", 0.7042, 0.878, 0.636], ["O", 0.9183, 0.1604, 0.8736], ["O", 0.4148, 0.72, 0.823], ["O", 0.8088, 0.9054, 0.7517], ["O", 0.1595, 0.3915, 0.754], ["Si", 0.6538, 0.6623, 0.9527], ["Si", 0.9666, 0.51, 0.9067], ["O", 0.3424, 0.0321, 0.7885], ["O", 0.8743, 0.6898, 0.6371], ["O", 0.0759, 0.5663, 0.7307], ["O", 0.9847, 0.0115, 0.6329], ["O", 0.3534, 0.5051, 0.684], ["O", 0.3489, 0.1638, 0.9643], ["O", 0.212, 0.9486, 0.9102], ["Si", 0.2397, 0.9138, 0.8766], ["O", 0.633, 0.028, 0.8349], ["Si", 0.6297, 0.7063, 0.8865], ["O", 0.3979, 0.418, 0.7325], ["Si", 0.6122, 0.3184, 0.6722], ["O", 0.8392, 0.3615, 0.9199], ["O", 0.4077, 0.9702, 0.695], ["Si", 0.7253, 0.2471, 0.9422], ["O", 0.3033, 0.6442, 0.9638], ["O", 0.5635, 0.5352, 0.7994], ["O", 0.6623, 0.3403, 0.6377], ["O", 0.0399, 0.5187, 0.6321], ["Si", 0.9597, 0.4925, 0.8376], ["Si", 0.9793, 0.2112, 0.7028], ["O", 0.8817, 0.5738, 0.8206], ["O", 0.2133, 0.6337, 0.7804], ["Si", 0.8517, 0.0268, 0.647], ["Zr", 0.3291, 0.3452, 0.6591], ["O", 0.1746, 0.3288, 0.6329], ["O", 0.7632, 0.582, 0.7416], ["O", 0.0892, 0.8223, 0.8596], ["O", 0.6374, 0.9811, 0.7185], ["O", 0.9393, 0.5829, 0.6828], ["O", 0.8117, 0.6791, 0.9642], ["O", 0.2431, 0.1931, 0.7625], ["O", 0.5995, 0.6652, 0.7141], ["O", 0.5381, 0.1477, 0.739], ["Zr", 0.7339, 0.54, 0.7839], ["Zr", 0.0109, 0.8452, 0.9343], ["O", 0.4853, 0.4767, 0.6337], ["O", 0.6714, 0.3287, 0.9652], ["O", 0.4118, 0.3345, 0.8513], ["O", 0.1579, 0.363, 0.9629], ["O", 0.998, 0.981, 0.9635], ["Si", 0.9477, 0.7329, 0.6699], ["O", 0.9147, 0.9565, 0.8478], ["O", 0.4778, 0.9697, 0.9676], ["O", 0.4658, 0.6295, 0.8727]]}, "definitions": "The barrier for holes is the channel's valence edge less the insulator's, and that for electrons is the insulator's conduction edge less the channel's. By our own rule, the glass's valence edge passes over one filled level for every 20 anions, which in oxides usually puts it 0.2 to 0.7 eV under the highest, and with nitrogen can put it further. Its conduction edge passes over up to as many empty levels that are spread over fewer than ten atoms.", "run_times": ["r²SCAN and HSE06 on the channel's crystal (8 atoms): 8 s on 16 vCPUs (Intel Xeon).", "melt, quench and vibrations of the glass with PET-MAD, 6 runs (111 atoms): 1,100 to 2,789 s each on 4 vCPUs (AMD EPYC, Intel Xeon).", "r²SCAN relaxation of the glass in the DFT code, 6 runs (111 atoms): 137 to 367 s each on 16 vCPUs (AMD EPYC, Intel Xeon).", "levels of the glass in the DFT code, once with HSE06 and twice with dielectric-dependent PBE0, 6 runs (111 atoms): 236 to 490 s each on 16 vCPUs (AMD EPYC, Intel Xeon).", "melt and quench of the insulator on the channel with PET-MAD, 10 runs (282 atoms): 1,177 to 1,919 s each on 16 vCPUs (AMD EPYC).", "r²SCAN relaxation of the stack in the DFT code, 10 runs (378 atoms): 155 to 318 s each on 16 vCPUs (AMD EPYC, Intel Xeon)."]}